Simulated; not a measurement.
{"formula": "Zr6Pd5Au", "space_group": "C2/m", "property": "optical response and colour of a metal", "method": {"name": "r²SCAN", "program": "dft", "known_error": "In our tests on 21 metals, its reflectance near 633 nm missed the measured one by 4 percentage points in the median, but by 19 to 28 in copper, TiN and AuAl₂, and in an earlier test by 38 in VN."}, "notes": ["The spectrum is that of independent particles, without local fields or spin–orbit coupling. The free electrons' damping isn't calculated, but taken as 0.1 eV. The transitions between bands are smeared by 0.1 eV, and their lifetimes, which would smooth peaks and dips, are left out.", "A reflectance is a flat surface's at normal incidence, and the colour is that of its mirror reflection in daylight. They and ε are means over polarisations. The film is free-standing and has that mean ε, and the sunlight is AM1.5G. The sphere is far smaller than the wavelength, and a value for a range is a mean over photon energy. The dip is the lowest clear local minimum from 390 to 750 nm, and its place is only rough.", "The lowest plasmon is taken as the first energy at which ε₁ rises through zero with an ε₂ under 2, or under 5 if that zero is sharp. The strongest peak of energy loss can lie far higher. Over 8 eV ε₁ often grazes zero, so the plasmon can be many eV wide, and another zero could have counted. Its energy hasn't been tested against measurement."], "values": {"unscreened_plasma_energy_of_free_electrons_eV": 4.3, "least_unscreened_plasma_energy_over_polarisations_eV": 2.85, "polarisation_of_plasmon_and_onset": "in the direction in which the crystal conducts best", "lowest_plasmon_eV": 12.36, "interband_onset_eV": null, "reflectance_percent": {"450 nm": 39, "550 nm": 52, "633 nm": 61, "650 nm": 62}, "permittivity_at_633_nm": {"ε1": -8.1, "ε2": 12}, "dip_in_reflectance": {"wavelength_nm": 410, "reflectance_percent": 34}, "interband_ε2": {"0.5 eV": 91, "0.75 eV": 62, "1 eV": 45, "1.25 eV": 29, "1.5 eV": 20, "2 eV": 12, "3 eV": 8.1, "5 eV": 10}, "plasmonic_quality_−ε1/ε2_at_633_nm": 0.65, "colour_CIELAB": {"L*": 78, "a*": 1, "b*": 15, "C*": 15}, "sunlight_absorbed_by_an_opaque_piece_percent": 36, "daylight_through_a_10_nm_film_percent": 37, "width_of_hyperbolic_range_eV": 0.0, "absorption_of_a_small_sphere_in_water_um2_per_um3": {"400 to 700 nm": 23, "700 to 1350 nm": 4.7}, "mean_interband_ε2_from_800_to_2500_nm": 46}, "structure": {"cell": {"a": 14.984, "b": 5.954, "c": 5.147, "beta": 105.01}, "sites": [["Zr", "4g", 0, 0.2484, 0], ["Zr", "8j", 0.1704, 0.2487, 0.723], ["Pd", "2c", 0, 0, 0.5], ["Pd", "4i", 0.164, 0, 0.2466], ["Pd", "4i", 0.3357, 0, 0.7529], ["Au", "2d", 0, 0.5, 0.5]], "relaxed_in": "r²SCAN", "starting_structure": "a calculated one from the Alexandria database"}, "ground_state": {"method": "r²SCAN", "program": "dft", "energy_above_hull_meV_per_atom": 75, "magnetic_order": "none"}, "notes_on_the_results": {"notes": ["The free electrons' plasma energy is 4.30 eV (5.5 along b, 4.1 nearly perpendicular to the ab plane and 2.9 at 8° from a). The plasmon is given for light polarised in the direction in which the crystal conducts best. That polarisation's ε₁ first rises through zero at 2.93 eV, but with an ε₂ of 8.2 that is too damped to count as a plasmon. The lowest zero that is sharp, or has little loss, is the plasmon at 12.36 eV.", "Up to 8 eV, the mean ε₂ of the transitions between bands has a local peak of 12 at 3.8 eV. For light polarised in the direction in which the crystal conducts best, the ε₂ of the transitions between bands is already over 1 at 0.3 eV, the lowest energy that is looked at, so no onset is given. A clear window, in which it stays under 1 just above the plasmon, is looked for only where the plasmon lies under 5 eV.", "At 633 nm, by axis, ε is −13 + 16i along b, −7.9 + 12i at 13° from a and −3.5 + 9.5i at 28° from c. Depending on the polarisation, the reflectance runs from 51 to 69%, a contrast of 18 points.", "Between 0.5 and 5 eV, a small sphere of it in water absorbs with its most prominent peak at 2.69 eV, where its cross-section for each volume is 30 μm² per μm³ and ε is −3.2 + 8.2i for the polarisation that absorbs most. By 5 eV that cross-section has risen further, to 49. The sphere's plasmon needs ε₁ near −3.5 and a small ε₂.", "From 4.00 eV to 5.44 eV, ε₁ is negative for one polarisation and positive for another, and that is the widest of several such stretches. But to count as hyperbolic it has to be larger in size than ε₂ in both, and no such range is 0.05 eV wide. Within that stretch it comes nearest at 4.51 eV, where ε is −2.5 + 13i along b and 2.1 + 11i at 35° from c."]}, "run_times": {"this_property": ["r²SCAN single point with independent-particle optics (12 atoms, 320 k-points, 160-point k-mesh for the optics, 213 bands, k·p interpolation between the k-points): 78 s on 16 vCPUs (AMD EPYC)."]}}